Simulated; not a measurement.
{"material": "amorphous Al₀.₇Si₀.₃N₁.₁ on 4H-SiC", "family": "amorphous insulators on GaN and silicon carbide", "design": {"channel": "4H-SiC", "host": "Al", "guest": "Si", "share": 0.3, "nitrogen": 1}, "what": "one periodic stack of amorphous Al₀.₇Si₀.₃N₁.₁ and 4H-SiC(0001), with two interfaces", "formula": "Al42C120H24N74Si138", "method": "Quenched from the melt with the learned potential PET-MAD, and partly relaxed in r²SCAN with the channel's inner planes held. The barriers use this stack's line-up, HSE06 edges for the channel, and dielectric-dependent PBE0 edges for the vibrating glass. The channel is two mirrored halves, whose backs are capped with hydrogen and face each other across a gap.", "check_against_measurements": {"summary": "Barriers for holes were compared with 18 photoemission values from three groups, mostly of simple oxides on GaN. A change of insulator within one group's values was 0.63 eV off, against 1.03 eV for predicting no change, but among the metal oxides alone it was hardly better than predicting no change. Barriers for electrons failed the same check (1.6 eV off, no better than no change), and oxynitrides, the interface's own dipole and the other properties are unchecked.", "properties": {"barrier for holes": {"bar": "missed, with an error in a change of 0.63 eV, where 0.5 was allowed and predicting no change gives 1.03", "least_change_taken_as_resolved": "0.65 eV"}}, "failed": {"barrier for electrons": "an error in a change of 1.63 eV, against a bar of 0.50 and 1.60 for predicting no change"}}, "known_limit": "Against 12 measured cases on GaN and SiC, ten of this method's conduction edges were within about 0.8 eV, as often high as low. MgO's was about 3 eV too low, and that of an oxide of Al and Ti 1.5 eV too high. So a change in the barrier for electrons between insulators was no better than predicting none.", "caveats": ["By our own rule, a cell is partly crystallised if its cations' strongest Bragg peak is over half a perfect crystal's. Glassy ones have 0.15 to 0.4 of it, and some lie between.", "The hybrid's gaps of these glasses can miss those of real films by about 2 eV either way. Silica's is 9.9 eV against a measured 8.9 (Afanas'ev and Stesmans, 2000), and MgO's barriers on GaN are 2.3 eV for holes and 0.1 for electrons, against a measured 1.2 and 2.8 (Supardan and colleagues, 2019)."], "quench_ps": 13.8, "partly_crystallised": false, "strongest_bragg_peak_of_the_cations": 0.241, "barriers_ev": {"electrons": 0.826, "holes": 0.251}, "r2scan_gap_at_one_k_point_ev": 0.022, "largest_force_left_ev_angstrom": 0.044, "structure_from_learned_potential": {"lattice_angstrom": [[9.228, 5.328, 0.0], [-9.228, 5.328, 0.0], [0.0, 0.0, 44.967]], "sites_fractional": [["Si", 0.003, 0.5035, 0.6079], ["Si", 0.1701, 0.8353, 0.6106], ["Si", 0.007, 0.0033, 0.6105], ["Si", 0.1638, 0.3341, 0.6096], ["Si", 0.3405, 0.6646, 0.6137], ["Si", 0.3361, 0.1701, 0.6111], ["Si", 0.4985, 0.5017, 0.6097], ["Si", 0.6746, 0.8412, 0.6097], ["Si", 0.5069, 0.0028, 0.6115], ["Si", 0.6678, 0.3358, 0.6097], ["Si", 0.8335, 0.673, 0.6082], ["Si", 0.8349, 0.1705, 0.61], ["C", 0.1741, 0.6698, 0.5968], ["C", 0.3368, 0.0028, 0.5968], ["C", 0.1716, 0.1707, 0.5955], ["C", 0.3334, 0.5012, 0.5957], ["C", 0.5026, 0.8336, 0.5967], ["C", 0.5008, 0.3358, 0.5954], ["C", 0.6665, 0.6697, 0.5952], ["C", 0.84, 0.006, 0.5952], ["C", 0.6685, 0.1691, 0.595], ["C", 0.8363, 0.506, 0.5949], ["C", 0.0033, 0.8347, 0.595], ["C", 0.9996, 0.3364, 0.5943], ["Si", 0.169, 0.6675, 0.5542], ["Si", 0.3339, 0.0006, 0.5544], ["Si", 0.1677, 0.1674, 0.5539], ["Si", 0.3333, 0.5006, 0.554], ["Si", 0.4998, 0.8329, 0.5546], ["Si", 0.4999, 0.3332, 0.5537], ["Si", 0.6664, 0.6673, 0.5535], ["Si", 0.8346, 0.0013, 0.5538], ["Si", 0.6667, 0.1669, 0.5537], ["Si", 0.8332, 0.5003, 0.5533], ["Si", 0.0008, 0.8337, 0.5536], ["Si", 0.9997, 0.3333, 0.5532], ["C", 0.1667, 0.5, 0.5396], ["C", 0.3333, 0.8333, 0.5396], ["C", 0.1667, 1.0, 0.5396], ["C", 0.3333, 0.3333, 0.5396], ["C", 0.5, 0.6667, 0.5396], ["C", 0.5, 0.1667, 0.5396], ["C", 0.6667, 0.5, 0.5396], ["C", 0.8333, 0.8333, 0.5396], ["C", 0.6667, 1.0, 0.5396], ["C", 0.8333, 0.3333, 0.5396], ["C", 0.0, 0.6667, 0.5396], ["C", 0.0, 0.1667, 0.5396], ["Si", 0.1667, 0.5, 0.4974], ["Si", 0.3333, 0.8333, 0.4974], ["Si", 0.1667, 1.0, 0.4974], ["Si", 0.3333, 0.3333, 0.4974], ["Si", 0.5, 0.6667, 0.4974], ["Si", 0.5, 0.1667, 0.4974], ["Si", 0.6667, 0.5, 0.4974], ["Si", 0.8333, 0.8333, 0.4974], ["Si", 0.6667, 1.0, 0.4974], ["Si", 0.8333, 0.3333, 0.4974], ["Si", 0.0, 0.6667, 0.4974], ["Si", 0.0, 0.1667, 0.4974], ["C", 0.1667, 0.6667, 0.4834], ["C", 0.3333, 0.0, 0.4834], ["C", 0.1667, 0.1667, 0.4834], ["C", 0.3333, 0.5, 0.4834], ["C", 0.5, 0.8333, 0.4834], ["C", 0.5, 0.3333, 0.4834], ["C", 0.6667, 0.6667, 0.4834], ["C", 0.8333, 0.0, 0.4834], ["C", 0.6667, 0.1667, 0.4834], ["C", 0.8333, 0.5, 0.4834], ["C", 0.0, 0.8333, 0.4834], ["C", 0.0, 0.3333, 0.4834], ["Si", 0.1667, 0.6667, 0.4414], ["Si", 0.3333, 0.0, 0.4414], ["Si", 0.1667, 0.1667, 0.4414], ["Si", 0.3333, 0.5, 0.4414], ["Si", 0.5, 0.8333, 0.4414], ["Si", 0.5, 0.3333, 0.4414], ["Si", 0.6667, 0.6667, 0.4414], ["Si", 0.8333, 0.0, 0.4414], ["Si", 0.6667, 0.1667, 0.4414], ["Si", 0.8333, 0.5, 0.4414], ["Si", 0.0, 0.8333, 0.4414], ["Si", 0.0, 0.3333, 0.4414], ["C", 1.0, 0.5, 0.4276], ["C", 0.1667, 0.8333, 0.4276], ["C", 0.0, 0.0, 0.4276], ["C", 0.1667, 0.3333, 0.4276], ["C", 0.3333, 0.6667, 0.4276], ["C", 0.3333, 0.1667, 0.4276], ["C", 0.5, 0.5, 0.4276], ["C", 0.6667, 0.8333, 0.4276], ["C", 0.5, 1.0, 0.4276], ["C", 0.6667, 0.3333, 0.4276], ["C", 0.8333, 0.6667, 0.4276], ["C", 0.8333, 0.1667, 0.4276], ["Si", 1.0, 0.5, 0.3855], ["Si", 0.1667, 0.8333, 0.3855], ["Si", 0.0, 0.0, 0.3855], ["Si", 0.1667, 0.3333, 0.3855], ["Si", 0.3333, 0.6667, 0.3855], ["Si", 0.3333, 0.1667, 0.3855], ["Si", 0.5, 0.5, 0.3855], ["Si", 0.6667, 0.8333, 0.3855], ["Si", 0.5, 1.0, 0.3855], ["Si", 0.6667, 0.3333, 0.3855], ["Si", 0.8333, 0.6667, 0.3855], ["Si", 0.8333, 0.1667, 0.3855], ["C", 0.1667, 0.6667, 0.3714], ["C", 0.3333, 0.0, 0.3714], ["C", 0.1667, 0.1667, 0.3714], ["C", 0.3333, 0.5, 0.3714], ["C", 0.5, 0.8333, 0.3714], ["C", 0.5, 0.3333, 0.3714], ["C", 0.6667, 0.6667, 0.3714], ["C", 0.8333, 0.0, 0.3714], ["C", 0.6667, 0.1667, 0.3714], ["C", 0.8333, 0.5, 0.3714], ["C", 0.0, 0.8333, 0.3714], ["C", 0.0, 0.3333, 0.3714], ["H", 0.1667, 0.6667, 0.3476], ["H", 0.3333, 0.0, 0.3476], ["H", 0.1667, 0.1667, 0.3476], ["H", 0.3333, 0.5, 0.3476], ["H", 0.5, 0.8333, 0.3476], ["H", 0.5, 0.3333, 0.3476], ["H", 0.6667, 0.6667, 0.3476], ["H", 0.8333, 0.0, 0.3476], ["H", 0.6667, 0.1667, 0.3476], ["H", 0.8333, 0.5, 0.3476], ["H", 0.0, 0.8333, 0.3476], ["H", 0.0, 0.3333, 0.3476], ["Si", 0.9996, 0.5039, 0.9995], ["Si", 0.165, 0.8367, 0.9981], ["Si", 0.9946, 0.0019, 0.0001], ["Si", 0.1693, 0.339, 0.0012], ["Si", 0.3314, 0.6698, 0.9998], ["Si", 0.3295, 0.1683, 0.9994], ["Si", 0.4983, 0.5034, 0.9991], ["Si", 0.665, 0.8371, 0.9998], ["Si", 0.4978, 0.0065, 0.9976], ["Si", 0.6664, 0.3368, 0.0009], ["Si", 0.8314, 0.6705, 0.9995], ["Si", 0.8308, 0.1676, 0.0012], ["C", 0.1653, 0.6699, 0.0133], ["C", 0.331, 0.0016, 0.0129], ["C", 0.163, 0.1679, 0.0142], ["C", 0.3352, 0.5058, 0.0143], ["C", 0.4981, 0.8377, 0.0128], ["C", 0.4982, 0.3367, 0.0138], ["C", 0.6647, 0.6696, 0.0134], ["C", 0.8301, 0.0011, 0.0146], ["C", 0.6644, 0.1686, 0.0141], ["C", 0.8342, 0.5045, 0.0137], ["C", 0.9992, 0.8366, 0.0132], ["C", 0.9988, 0.3369, 0.0138], ["Si", 0.1664, 0.6673, 0.0558], ["Si", 0.333, 0.0001, 0.0554], ["Si", 0.166, 0.1665, 0.0561], ["Si", 0.3342, 0.5013, 0.0562], ["Si", 0.4997, 0.8343, 0.0555], ["Si", 0.4995, 0.334, 0.0559], ["Si", 0.6662, 0.667, 0.0558], ["Si", 0.8328, 0.9999, 0.0564], ["Si", 0.6657, 0.1665, 0.056], ["Si", 0.8339, 0.5009, 0.056], ["Si", 0.0003, 0.834, 0.0557], ["Si", 0.9997, 0.3342, 0.0561], ["C", 0.1667, 0.5, 0.0699], ["C", 0.3333, 0.8333, 0.0699], ["C", 0.1667, 1.0, 0.0699], ["C", 0.3333, 0.3333, 0.0699], ["C", 0.5, 0.6667, 0.0699], ["C", 0.5, 0.1667, 0.0699], ["C", 0.6667, 0.5, 0.0699], ["C", 0.8333, 0.8333, 0.0699], ["C", 0.6667, 1.0, 0.0699], ["C", 0.8333, 0.3333, 0.0699], ["C", 0.0, 0.6667, 0.0699], ["C", 0.0, 0.1667, 0.0699], ["Si", 0.1667, 0.5, 0.112], ["Si", 0.3333, 0.8333, 0.112], ["Si", 0.1667, 1.0, 0.112], ["Si", 0.3333, 0.3333, 0.112], ["Si", 0.5, 0.6667, 0.112], ["Si", 0.5, 0.1667, 0.112], ["Si", 0.6667, 0.5, 0.112], ["Si", 0.8333, 0.8333, 0.112], ["Si", 0.6667, 1.0, 0.112], ["Si", 0.8333, 0.3333, 0.112], ["Si", 0.0, 0.6667, 0.112], ["Si", 0.0, 0.1667, 0.112], ["C", 0.1667, 0.6667, 0.126], ["C", 0.3333, 0.0, 0.126], ["C", 0.1667, 0.1667, 0.126], ["C", 0.3333, 0.5, 0.126], ["C", 0.5, 0.8333, 0.126], ["C", 0.5, 0.3333, 0.126], ["C", 0.6667, 0.6667, 0.126], ["C", 0.8333, 0.0, 0.126], ["C", 0.6667, 0.1667, 0.126], ["C", 0.8333, 0.5, 0.126], ["C", 0.0, 0.8333, 0.126], ["C", 0.0, 0.3333, 0.126], ["Si", 0.1667, 0.6667, 0.168], ["Si", 0.3333, 0.0, 0.168], ["Si", 0.1667, 0.1667, 0.168], ["Si", 0.3333, 0.5, 0.168], ["Si", 0.5, 0.8333, 0.168], ["Si", 0.5, 0.3333, 0.168], ["Si", 0.6667, 0.6667, 0.168], ["Si", 0.8333, 0.0, 0.168], ["Si", 0.6667, 0.1667, 0.168], ["Si", 0.8333, 0.5, 0.168], ["Si", 0.0, 0.8333, 0.168], ["Si", 0.0, 0.3333, 0.168], ["C", 1.0, 0.5, 0.1819], ["C", 0.1667, 0.8333, 0.1819], ["C", 0.0, 0.0, 0.1819], ["C", 0.1667, 0.3333, 0.1819], ["C", 0.3333, 0.6667, 0.1819], ["C", 0.3333, 0.1667, 0.1819], ["C", 0.5, 0.5, 0.1819], ["C", 0.6667, 0.8333, 0.1819], ["C", 0.5, 1.0, 0.1819], ["C", 0.6667, 0.3333, 0.1819], ["C", 0.8333, 0.6667, 0.1819], ["C", 0.8333, 0.1667, 0.1819], ["Si", 1.0, 0.5, 0.224], ["Si", 0.1667, 0.8333, 0.224], ["Si", 0.0, 0.0, 0.224], ["Si", 0.1667, 0.3333, 0.224], ["Si", 0.3333, 0.6667, 0.224], ["Si", 0.3333, 0.1667, 0.224], ["Si", 0.5, 0.5, 0.224], ["Si", 0.6667, 0.8333, 0.224], ["Si", 0.5, 1.0, 0.224], ["Si", 0.6667, 0.3333, 0.224], ["Si", 0.8333, 0.6667, 0.224], ["Si", 0.8333, 0.1667, 0.224], ["C", 0.1667, 0.6667, 0.238], ["C", 0.3333, 0.0, 0.238], ["C", 0.1667, 0.1667, 0.238], ["C", 0.3333, 0.5, 0.238], ["C", 0.5, 0.8333, 0.238], ["C", 0.5, 0.3333, 0.238], ["C", 0.6667, 0.6667, 0.238], ["C", 0.8333, 0.0, 0.238], ["C", 0.6667, 0.1667, 0.238], ["C", 0.8333, 0.5, 0.238], ["C", 0.0, 0.8333, 0.238], ["C", 0.0, 0.3333, 0.238], ["H", 0.1667, 0.6667, 0.2618], ["H", 0.3333, 0.0, 0.2618], ["H", 0.1667, 0.1667, 0.2618], ["H", 0.3333, 0.5, 0.2618], ["H", 0.5, 0.8333, 0.2618], ["H", 0.5, 0.3333, 0.2618], ["H", 0.6667, 0.6667, 0.2618], ["H", 0.8333, 0.0, 0.2618], ["H", 0.6667, 0.1667, 0.2618], ["H", 0.8333, 0.5, 0.2618], ["H", 0.0, 0.8333, 0.2618], ["H", 0.0, 0.3333, 0.2618], ["N", 0.7945, 0.0053, 0.9084], ["Al", 0.4055, 0.3939, 0.7329], ["N", 0.3075, 0.9617, 0.8873], ["N", 0.8728, 0.467, 0.7386], ["N", 0.7167, 0.9897, 0.7095], ["N", 0.1884, 0.1009, 0.9112], ["Al", 0.1706, 0.5271, 0.8828], ["Al", 0.0029, 0.3281, 0.946], ["Al", 0.9363, 0.389, 0.7704], ["N", 0.9929, 0.4964, 0.6469], ["Al", 0.5861, 0.568, 0.7737], ["Al", 0.5879, 0.4692, 0.8389], ["Al", 0.8825, 0.2005, 0.8904], ["N", 0.8301, 0.6733, 0.6475], ["N", 0.5104, 0.8954, 0.8105], ["Al", 0.8413, 0.5686, 0.8135], ["Al", 0.6618, 0.6696, 0.9428], ["Al", 0.1999, 0.2772, 0.891], ["N", 0.6915, 0.7436, 0.753], ["Al", 0.0093, 0.8361, 0.6656], ["Al", 0.1093, 0.8888, 0.8156], ["Al", 0.682, 0.0131, 0.6667], ["Al", 0.8566, 0.8437, 0.7759], ["N", 0.9957, 0.3695, 0.6968], ["N", 0.1321, 0.679, 0.7051], ["Si", 0.3359, 0.7494, 0.8225], ["Al", 0.3274, 0.5019, 0.9418], ["N", 0.4927, 0.493, 0.6475], ["N", 0.0409, 0.2424, 0.9154], ["N", 0.5178, 0.0087, 0.649], ["N", 0.2705, 0.2269, 0.8578], ["N", 0.5271, 0.1592, 0.8011], ["N", 0.6695, 0.3395, 0.9626], ["N", 0.4925, 0.8345, 0.9041], ["Si", 0.6599, 0.8588, 0.8913], ["N", 0.3568, 0.9886, 0.7035], ["N", 0.0213, 0.3653, 0.8659], ["Al", 0.7168, 0.6529, 0.7201], ["Si", 0.3304, 0.8102, 0.8884], ["Al", 0.4989, 0.3329, 0.9467], ["N", 0.8318, 0.1621, 0.9622], ["N", 0.6094, 0.4681, 0.738], ["N", 0.9534, 0.7938, 0.9035], ["Si", 0.1642, 0.6734, 0.945], ["Al", 0.9263, 0.9968, 0.7161], ["Al", 0.1046, 0.9468, 0.8849], ["N", 0.7772, 0.1463, 0.8384], ["Si", 0.0321, 0.5126, 0.72], ["Al", 0.3, 0.4509, 0.8103], ["N", 0.8718, 0.8113, 0.6968], ["Si", 0.4123, 0.9802, 0.7964], ["N", 0.079, 0.255, 0.8144], ["Al", 0.3558, 0.0036, 0.6641], ["N", 0.6689, 0.8441, 0.9599], ["N", 0.0043, 0.5079, 0.9584], ["Si", 0.7944, 0.6591, 0.8891], ["N", 0.2702, 0.6029, 0.7997], ["N", 0.0314, 0.9979, 0.6471], ["Si", 0.9519, 0.3031, 0.832], ["N", 0.3831, 0.4796, 0.7687], ["N", 0.3318, 0.6415, 0.6529], ["Al", 0.8258, 0.5032, 0.9442], ["Al", 0.2922, 0.8214, 0.7269], ["N", 0.3991, 0.7351, 0.7392], ["Si", 0.7356, 0.7552, 0.6685], ["N", 0.4447, 0.5131, 0.8384], ["N", 0.3256, 0.4355, 0.701], ["N", 0.1249, 0.4707, 0.7479], ["Al", 0.6801, 0.2458, 0.8265], ["N", 0.6499, 0.6924, 0.9014], ["N", 0.325, 0.1767, 0.9617], ["N", 0.6423, 0.466, 0.799], ["Al", 0.1321, 0.3354, 0.7137], ["Al", 0.5843, 0.8008, 0.7264], ["N", 0.1337, 0.3177, 0.6467], ["Si", 0.7029, 0.387, 0.7231], ["N", 0.0859, 0.1537, 0.7027], ["Al", 0.3999, 0.1712, 0.8729], ["N", 0.8323, 0.182, 0.6482], ["Al", 0.1557, 0.1714, 0.6655], ["N", 0.1742, 0.3476, 0.9634], ["Al", 0.7387, 0.1344, 0.7354], ["Al", 0.8376, 0.8305, 0.8363], ["Si", 0.4224, 0.0956, 0.733], ["Al", 0.1413, 0.1689, 0.9439], ["Al", 0.954, 0.1141, 0.7835], ["N", 0.1524, 0.8215, 0.9589], ["Si", 0.9872, 0.3305, 0.6605], ["Al", 0.8131, 0.4885, 0.656], ["N", 0.1756, 0.8303, 0.6498], ["N", 0.6949, 0.8589, 0.6472], ["Si", 0.4187, 0.5599, 0.6737], ["N", 0.6117, 0.209, 0.7364], ["N", 0.6747, 0.8487, 0.8541], ["N", 0.9957, 0.0018, 0.7548], ["N", 0.7591, 0.2537, 0.9083], ["Al", 0.1934, 0.0659, 0.7623], ["N", 0.7761, 0.6308, 0.8507], ["N", 0.3184, 0.6914, 0.8593], ["Al", 0.5429, 0.2938, 0.7749], ["N", 0.8666, 0.1972, 0.7642], ["Si", 0.6634, 0.3295, 0.8943], ["N", 0.93, 0.7548, 0.7998], ["N", 0.0328, 0.9599, 0.8481], ["N", 0.5877, 0.6754, 0.6932], ["N", 0.5042, 0.013, 0.9586], ["Al", 0.5228, 0.3462, 0.6609], ["Al", 0.3327, 0.0656, 0.9275], ["N", 0.8848, 0.4077, 0.811], ["N", 0.3242, 0.6716, 0.9598], ["Si", 0.8267, 0.0072, 0.9449], ["Si", 0.6849, 0.9619, 0.8253], ["N", 0.7494, 0.5026, 0.9079], ["N", 0.4909, 0.2408, 0.9113], ["N", 0.3672, 0.2145, 0.7462], ["N", 0.6843, 0.4061, 0.686], ["N", 0.4969, 0.506, 0.9589], ["N", 0.3476, 0.1753, 0.6509], ["N", 0.3117, 0.4803, 0.9006], ["N", 0.8151, 0.9452, 0.8047], ["N", 0.192, 0.0782, 0.8015], ["Si", 0.3009, 0.5888, 0.7623], ["Al", 0.4956, 0.8459, 0.9447], ["Si", 0.1432, 0.1361, 0.8314], ["Al", 0.9906, 0.8329, 0.9428], ["N", 0.3325, 0.959, 0.76], ["Al", 0.4512, 0.6126, 0.8722], ["Al", 0.6712, 0.1774, 0.9441], ["N", 0.5998, 0.3065, 0.8576], ["N", 0.1805, 0.6714, 0.9082], ["Al", 0.1739, 0.6632, 0.6662], ["N", 0.8267, 0.67, 0.9607], ["N", 0.9784, 0.9974, 0.9605], ["N", 0.2625, 0.8597, 0.8176]]}, "structure_after_r2scan": {"lattice_angstrom": [[9.228, 5.328, 0.0], [-9.228, 5.328, 0.0], [0.0, 0.0, 44.967]], "sites_fractional": [["Si", 0.0032, 0.5008, 0.6078], ["Si", 0.1696, 0.8316, 0.6105], ["Si", 0.0055, 0.9998, 0.6101], ["Si", 0.164, 0.3314, 0.6093], ["Si", 0.3401, 0.6612, 0.6135], ["Si", 0.3354, 0.1662, 0.6108], ["Si", 0.4976, 0.4979, 0.6095], ["Si", 0.6738, 0.837, 0.6096], ["Si", 0.507, 0.0, 0.6114], ["Si", 0.6673, 0.3339, 0.6092], ["Si", 0.8329, 0.6693, 0.6079], ["Si", 0.8332, 0.1673, 0.6096], ["C", 0.1738, 0.6671, 0.597], ["C", 0.3363, 0.9995, 0.597], ["C", 0.1706, 0.1677, 0.5957], ["C", 0.3328, 0.4983, 0.5958], ["C", 0.5026, 0.8312, 0.5969], ["C", 0.4992, 0.3326, 0.5953], ["C", 0.6658, 0.6665, 0.5953], ["C", 0.8388, 0.0031, 0.5953], ["C", 0.6678, 0.1666, 0.5952], ["C", 0.8371, 0.5037, 0.5949], ["C", 0.003, 0.832, 0.5952], ["C", 0.9995, 0.3335, 0.5946], ["Si", 0.1689, 0.667, 0.5541], ["Si", 0.3339, 1.0, 0.5543], ["Si", 0.1676, 0.1669, 0.5537], ["Si", 0.3333, 0.5002, 0.5539], ["Si", 0.4999, 0.8323, 0.5544], ["Si", 0.4995, 0.3326, 0.5535], ["Si", 0.6661, 0.6668, 0.5534], ["Si", 0.8344, 0.0008, 0.5536], ["Si", 0.6665, 0.1665, 0.5536], ["Si", 0.8335, 0.5001, 0.5531], ["Si", 0.0007, 0.8332, 0.5535], ["Si", 0.9996, 0.3329, 0.5531], ["C", 0.1667, 0.5, 0.5396], ["C", 0.3333, 0.8333, 0.5396], ["C", 0.1667, 1.0, 0.5396], ["C", 0.3333, 0.3333, 0.5396], ["C", 0.5, 0.6667, 0.5396], ["C", 0.5, 0.1667, 0.5396], ["C", 0.6667, 0.5, 0.5396], ["C", 0.8333, 0.8333, 0.5396], ["C", 0.6667, 1.0, 0.5396], ["C", 0.8333, 0.3333, 0.5396], ["C", 0.0, 0.6667, 0.5396], ["C", 0.0, 0.1667, 0.5396], ["Si", 0.1667, 0.5, 0.4974], ["Si", 0.3333, 0.8333, 0.4974], ["Si", 0.1667, 1.0, 0.4974], ["Si", 0.3333, 0.3333, 0.4974], ["Si", 0.5, 0.6667, 0.4974], ["Si", 0.5, 0.1667, 0.4974], ["Si", 0.6667, 0.5, 0.4974], ["Si", 0.8333, 0.8333, 0.4974], ["Si", 0.6667, 1.0, 0.4974], ["Si", 0.8333, 0.3333, 0.4974], ["Si", 0.0, 0.6667, 0.4974], ["Si", 0.0, 0.1667, 0.4974], ["C", 0.1667, 0.6667, 0.4834], ["C", 0.3333, 0.0, 0.4834], ["C", 0.1667, 0.1667, 0.4834], ["C", 0.3333, 0.5, 0.4834], ["C", 0.5, 0.8333, 0.4834], ["C", 0.5, 0.3333, 0.4834], ["C", 0.6667, 0.6667, 0.4834], ["C", 0.8333, 0.0, 0.4834], ["C", 0.6667, 0.1667, 0.4834], ["C", 0.8333, 0.5, 0.4834], ["C", 0.0, 0.8333, 0.4834], ["C", 0.0, 0.3333, 0.4834], ["Si", 0.1667, 0.6667, 0.4414], ["Si", 0.3333, 0.0, 0.4414], ["Si", 0.1667, 0.1667, 0.4414], ["Si", 0.3333, 0.5, 0.4414], ["Si", 0.5, 0.8333, 0.4414], ["Si", 0.5, 0.3333, 0.4414], ["Si", 0.6667, 0.6667, 0.4414], ["Si", 0.8333, 0.0, 0.4414], ["Si", 0.6667, 0.1667, 0.4414], ["Si", 0.8333, 0.5, 0.4414], ["Si", 0.0, 0.8333, 0.4414], ["Si", 0.0, 0.3333, 0.4414], ["C", 1.0, 0.5, 0.4276], ["C", 0.1667, 0.8333, 0.4276], ["C", 0.0, 0.0, 0.4276], ["C", 0.1667, 0.3333, 0.4276], ["C", 0.3333, 0.6667, 0.4276], ["C", 0.3333, 0.1667, 0.4276], ["C", 0.5, 0.5, 0.4276], ["C", 0.6667, 0.8333, 0.4276], ["C", 0.5, 1.0, 0.4276], ["C", 0.6667, 0.3333, 0.4276], ["C", 0.8333, 0.6667, 0.4276], ["C", 0.8333, 0.1667, 0.4276], ["Si", 1.0, 0.5, 0.3855], ["Si", 0.1667, 0.8333, 0.3855], ["Si", 0.0, 0.0, 0.3855], ["Si", 0.1667, 0.3333, 0.3855], ["Si", 0.3333, 0.6667, 0.3855], ["Si", 0.3333, 0.1667, 0.3855], ["Si", 0.5, 0.5, 0.3855], ["Si", 0.6667, 0.8333, 0.3855], ["Si", 0.5, 1.0, 0.3855], ["Si", 0.6667, 0.3333, 0.3855], ["Si", 0.8333, 0.6667, 0.3855], ["Si", 0.8333, 0.1667, 0.3855], ["C", 0.1667, 0.6667, 0.3714], ["C", 0.3333, 0.0, 0.3714], ["C", 0.1667, 0.1667, 0.3714], ["C", 0.3333, 0.5, 0.3714], ["C", 0.5, 0.8333, 0.3714], ["C", 0.5, 0.3333, 0.3714], ["C", 0.6667, 0.6667, 0.3714], ["C", 0.8333, 0.0, 0.3714], ["C", 0.6667, 0.1667, 0.3714], ["C", 0.8333, 0.5, 0.3714], ["C", 0.0, 0.8333, 0.3714], ["C", 0.0, 0.3333, 0.3714], ["H", 0.1667, 0.6667, 0.3476], ["H", 0.3333, 0.0, 0.3476], ["H", 0.1667, 0.1667, 0.3476], ["H", 0.3333, 0.5, 0.3476], ["H", 0.5, 0.8333, 0.3476], ["H", 0.5, 0.3333, 0.3476], ["H", 0.6667, 0.6667, 0.3476], ["H", 0.8333, 0.0, 0.3476], ["H", 0.6667, 0.1667, 0.3476], ["H", 0.8333, 0.5, 0.3476], ["H", 0.0, 0.8333, 0.3476], ["H", 0.0, 0.3333, 0.3476], ["Si", 0.998, 0.4992, 0.9995], ["Si", 0.1637, 0.832, 0.9981], ["Si", 0.9934, 0.9975, 0.0003], ["Si", 0.1674, 0.3343, 0.0012], ["Si", 0.33, 0.6655, 0.9999], ["Si", 0.3278, 0.164, 0.9993], ["Si", 0.4968, 0.4986, 0.9993], ["Si", 0.6639, 0.833, 1.0], ["Si", 0.4964, 0.0022, 0.9979], ["Si", 0.6648, 0.3323, 0.0008], ["Si", 0.8297, 0.6661, 0.9996], ["Si", 0.8292, 0.163, 0.0013], ["C", 0.164, 0.6659, 0.0134], ["C", 0.3297, 0.9979, 0.013], ["C", 0.162, 0.1642, 0.0142], ["C", 0.3336, 0.5017, 0.0143], ["C", 0.4971, 0.8339, 0.0129], ["C", 0.497, 0.3326, 0.0138], ["C", 0.6634, 0.6658, 0.0135], ["C", 0.8291, 0.9974, 0.0148], ["C", 0.6636, 0.1652, 0.0142], ["C", 0.8327, 0.5007, 0.0137], ["C", 0.998, 0.8326, 0.0133], ["C", 0.9974, 0.3329, 0.0139], ["Si", 0.1661, 0.6666, 0.0558], ["Si", 0.3326, 0.9993, 0.0553], ["Si", 0.1657, 0.1657, 0.056], ["Si", 0.334, 0.5006, 0.0561], ["Si", 0.4994, 0.8336, 0.0555], ["Si", 0.4992, 0.3332, 0.0558], ["Si", 0.6658, 0.6663, 0.0558], ["Si", 0.8325, 0.9993, 0.0564], ["Si", 0.6656, 0.1659, 0.056], ["Si", 0.8336, 0.5003, 0.0559], ["Si", 0.0001, 0.8334, 0.0557], ["Si", 0.9993, 0.3335, 0.0561], ["C", 0.1667, 0.5, 0.0699], ["C", 0.3333, 0.8333, 0.0699], ["C", 0.1667, 1.0, 0.0699], ["C", 0.3333, 0.3333, 0.0699], ["C", 0.5, 0.6667, 0.0699], ["C", 0.5, 0.1667, 0.0699], ["C", 0.6667, 0.5, 0.0699], ["C", 0.8333, 0.8333, 0.0699], ["C", 0.6667, 1.0, 0.0699], ["C", 0.8333, 0.3333, 0.0699], ["C", 0.0, 0.6667, 0.0699], ["C", 0.0, 0.1667, 0.0699], ["Si", 0.1667, 0.5, 0.112], ["Si", 0.3333, 0.8333, 0.112], ["Si", 0.1667, 1.0, 0.112], ["Si", 0.3333, 0.3333, 0.112], ["Si", 0.5, 0.6667, 0.112], ["Si", 0.5, 0.1667, 0.112], ["Si", 0.6667, 0.5, 0.112], ["Si", 0.8333, 0.8333, 0.112], ["Si", 0.6667, 1.0, 0.112], ["Si", 0.8333, 0.3333, 0.112], ["Si", 0.0, 0.6667, 0.112], ["Si", 0.0, 0.1667, 0.112], ["C", 0.1667, 0.6667, 0.126], ["C", 0.3333, 0.0, 0.126], ["C", 0.1667, 0.1667, 0.126], ["C", 0.3333, 0.5, 0.126], ["C", 0.5, 0.8333, 0.126], ["C", 0.5, 0.3333, 0.126], ["C", 0.6667, 0.6667, 0.126], ["C", 0.8333, 0.0, 0.126], ["C", 0.6667, 0.1667, 0.126], ["C", 0.8333, 0.5, 0.126], ["C", 0.0, 0.8333, 0.126], ["C", 0.0, 0.3333, 0.126], ["Si", 0.1667, 0.6667, 0.168], ["Si", 0.3333, 0.0, 0.168], ["Si", 0.1667, 0.1667, 0.168], ["Si", 0.3333, 0.5, 0.168], ["Si", 0.5, 0.8333, 0.168], ["Si", 0.5, 0.3333, 0.168], ["Si", 0.6667, 0.6667, 0.168], ["Si", 0.8333, 0.0, 0.168], ["Si", 0.6667, 0.1667, 0.168], ["Si", 0.8333, 0.5, 0.168], ["Si", 0.0, 0.8333, 0.168], ["Si", 0.0, 0.3333, 0.168], ["C", 1.0, 0.5, 0.1819], ["C", 0.1667, 0.8333, 0.1819], ["C", 0.0, 0.0, 0.1819], ["C", 0.1667, 0.3333, 0.1819], ["C", 0.3333, 0.6667, 0.1819], ["C", 0.3333, 0.1667, 0.1819], ["C", 0.5, 0.5, 0.1819], ["C", 0.6667, 0.8333, 0.1819], ["C", 0.5, 1.0, 0.1819], ["C", 0.6667, 0.3333, 0.1819], ["C", 0.8333, 0.6667, 0.1819], ["C", 0.8333, 0.1667, 0.1819], ["Si", 1.0, 0.5, 0.224], ["Si", 0.1667, 0.8333, 0.224], ["Si", 0.0, 0.0, 0.224], ["Si", 0.1667, 0.3333, 0.224], ["Si", 0.3333, 0.6667, 0.224], ["Si", 0.3333, 0.1667, 0.224], ["Si", 0.5, 0.5, 0.224], ["Si", 0.6667, 0.8333, 0.224], ["Si", 0.5, 1.0, 0.224], ["Si", 0.6667, 0.3333, 0.224], ["Si", 0.8333, 0.6667, 0.224], ["Si", 0.8333, 0.1667, 0.224], ["C", 0.1667, 0.6667, 0.238], ["C", 0.3333, 0.0, 0.238], ["C", 0.1667, 0.1667, 0.238], ["C", 0.3333, 0.5, 0.238], ["C", 0.5, 0.8333, 0.238], ["C", 0.5, 0.3333, 0.238], ["C", 0.6667, 0.6667, 0.238], ["C", 0.8333, 0.0, 0.238], ["C", 0.6667, 0.1667, 0.238], ["C", 0.8333, 0.5, 0.238], ["C", 0.0, 0.8333, 0.238], ["C", 0.0, 0.3333, 0.238], ["H", 0.1667, 0.6667, 0.2618], ["H", 0.3333, 0.0, 0.2618], ["H", 0.1667, 0.1667, 0.2618], ["H", 0.3333, 0.5, 0.2618], ["H", 0.5, 0.8333, 0.2618], ["H", 0.5, 0.3333, 0.2618], ["H", 0.6667, 0.6667, 0.2618], ["H", 0.8333, 0.0, 0.2618], ["H", 0.6667, 0.1667, 0.2618], ["H", 0.8333, 0.5, 0.2618], ["H", 0.0, 0.8333, 0.2618], ["H", 0.0, 0.3333, 0.2618], ["N", 0.7935, 0.99, 0.9082], ["Al", 0.4035, 0.3788, 0.7328], ["N", 0.306, 0.9507, 0.8876], ["N", 0.8714, 0.4539, 0.7396], ["N", 0.718, 0.9804, 0.7099], ["N", 0.1794, 0.0842, 0.9113], ["Al", 0.1724, 0.5174, 0.8827], ["Al", 0.9998, 0.3199, 0.9459], ["Al", 0.9356, 0.3747, 0.7706], ["N", 0.9928, 0.4913, 0.6473], ["Al", 0.5876, 0.5527, 0.7723], ["Al", 0.5877, 0.4517, 0.8383], ["Al", 0.876, 0.1839, 0.8899], ["N", 0.8277, 0.6661, 0.6475], ["N", 0.5125, 0.8831, 0.8116], ["Al", 0.8406, 0.5535, 0.8129], ["Al", 0.6594, 0.6637, 0.9431], ["Al", 0.1864, 0.2663, 0.89], ["N", 0.6922, 0.7312, 0.7531], ["Al", 0.005, 0.8275, 0.665], ["Al", 0.1116, 0.8746, 0.8156], ["Al", 0.6812, 0.0065, 0.6666], ["Al", 0.8581, 0.8303, 0.7757], ["N", 0.9933, 0.3591, 0.6971], ["N", 0.1313, 0.6678, 0.7058], ["Si", 0.3393, 0.7369, 0.8229], ["Al", 0.325, 0.4937, 0.9421], ["N", 0.4912, 0.4848, 0.6476], ["N", 0.0329, 0.2274, 0.9162], ["N", 0.5177, 0.0037, 0.6493], ["N", 0.2658, 0.2131, 0.8584], ["N", 0.5314, 0.1455, 0.8011], ["N", 0.6675, 0.3329, 0.9624], ["N", 0.4941, 0.8302, 0.9046], ["Si", 0.657, 0.845, 0.8912], ["N", 0.3569, 0.9753, 0.7037], ["N", 0.0295, 0.3485, 0.8662], ["Al", 0.7154, 0.6423, 0.7194], ["Si", 0.3323, 0.8004, 0.8884], ["Al", 0.4962, 0.3252, 0.9464], ["N", 0.8291, 0.1549, 0.9624], ["N", 0.6077, 0.4571, 0.7376], ["N", 0.9488, 0.7792, 0.9037], ["Si", 0.163, 0.6665, 0.9449], ["Al", 0.9252, 0.9852, 0.7161], ["Al", 0.1027, 0.9306, 0.885], ["N", 0.7813, 0.1324, 0.8402], ["Si", 0.0303, 0.5015, 0.7205], ["Al", 0.2975, 0.4328, 0.8094], ["N", 0.8701, 0.8019, 0.6967], ["Si", 0.414, 0.967, 0.7966], ["N", 0.0801, 0.2401, 0.8141], ["Al", 0.3541, 0.9959, 0.6642], ["N", 0.6676, 0.8381, 0.9602], ["N", 0.0022, 0.5011, 0.9584], ["Si", 0.7903, 0.6446, 0.8888], ["N", 0.2732, 0.5894, 0.8004], ["N", 0.0303, 0.9934, 0.6472], ["Si", 0.9554, 0.2886, 0.8322], ["N", 0.3832, 0.4658, 0.769], ["N", 0.3304, 0.6346, 0.6533], ["Al", 0.8239, 0.4978, 0.9443], ["Al", 0.2915, 0.8086, 0.7272], ["N", 0.3995, 0.7237, 0.74], ["Si", 0.7329, 0.7452, 0.6682], ["N", 0.4349, 0.4838, 0.8396], ["N", 0.3246, 0.4257, 0.7013], ["N", 0.1242, 0.4579, 0.7483], ["Al", 0.682, 0.2295, 0.8269], ["N", 0.643, 0.6763, 0.9015], ["N", 0.3223, 0.1702, 0.9615], ["N", 0.6428, 0.4524, 0.7986], ["Al", 0.1311, 0.3274, 0.7136], ["Al", 0.5847, 0.7907, 0.7265], ["N", 0.1313, 0.3104, 0.647], ["Si", 0.7027, 0.3772, 0.7231], ["N", 0.0851, 0.1445, 0.7025], ["Al", 0.3984, 0.1588, 0.8728], ["N", 0.8307, 0.177, 0.6483], ["Al", 0.1609, 0.1665, 0.6651], ["N", 0.1714, 0.3402, 0.9633], ["Al", 0.7388, 0.1247, 0.7354], ["Al", 0.8387, 0.8138, 0.8356], ["Si", 0.4222, 0.0831, 0.733], ["Al", 0.1392, 0.1613, 0.9435], ["Al", 0.9529, 0.1, 0.7831], ["N", 0.1502, 0.814, 0.9589], ["Si", 0.9852, 0.3254, 0.6605], ["Al", 0.811, 0.4797, 0.6556], ["N", 0.1725, 0.8244, 0.6502], ["N", 0.6959, 0.8537, 0.6475], ["Si", 0.4174, 0.5509, 0.6735], ["N", 0.6113, 0.1988, 0.737], ["N", 0.6731, 0.8313, 0.8542], ["N", 0.9982, 0.9902, 0.755], ["N", 0.751, 0.2353, 0.9078], ["Al", 0.1957, 0.0502, 0.7627], ["N", 0.7728, 0.6151, 0.8507], ["N", 0.3222, 0.6785, 0.8599], ["Al", 0.5448, 0.2779, 0.7745], ["N", 0.863, 0.1826, 0.7649], ["Si", 0.6599, 0.316, 0.8942], ["N", 0.9305, 0.7415, 0.8003], ["N", 0.0334, 0.9455, 0.8482], ["N", 0.5859, 0.6661, 0.6933], ["N", 0.5027, 0.0065, 0.959], ["Al", 0.5271, 0.3384, 0.6596], ["Al", 0.328, 0.0568, 0.9273], ["N", 0.8853, 0.3924, 0.812], ["N", 0.3228, 0.666, 0.9601], ["Si", 0.8272, 0.0015, 0.9447], ["Si", 0.6871, 0.9474, 0.8257], ["N", 0.7514, 0.4896, 0.9074], ["N", 0.4871, 0.2327, 0.9112], ["N", 0.3663, 0.2007, 0.7463], ["N", 0.6857, 0.3966, 0.6861], ["N", 0.4953, 0.4995, 0.9592], ["N", 0.3459, 0.1688, 0.6513], ["N", 0.308, 0.4666, 0.9012], ["N", 0.8171, 0.9319, 0.8051], ["N", 0.1965, 0.0646, 0.8019], ["Si", 0.3015, 0.5757, 0.7625], ["Al", 0.4952, 0.8406, 0.9449], ["Si", 0.1413, 0.1199, 0.831], ["Al", 0.9891, 0.8267, 0.9425], ["N", 0.3324, 0.9468, 0.7604], ["Al", 0.4503, 0.593, 0.8728], ["Al", 0.6685, 0.1695, 0.9441], ["N", 0.5966, 0.2902, 0.8575], ["N", 0.1811, 0.6616, 0.9082], ["Al", 0.1714, 0.6563, 0.6662], ["N", 0.8239, 0.6637, 0.9607], ["N", 0.9764, 0.9901, 0.9608], ["N", 0.2645, 0.8457, 0.8183]]}, "definitions": "The barrier for holes is the channel's valence edge less the insulator's, and that for electrons is the insulator's conduction edge less the channel's. By our own rule, the glass's valence edge passes over one filled level for every 20 anions, which in oxides usually puts it 0.2 to 0.7 eV under the highest, and with nitrogen can put it further. Its conduction edge passes over up to as many empty levels that are spread over fewer than ten atoms.", "run_times": ["r²SCAN and HSE06 on the channel's crystal (8 atoms): 8 s on 16 vCPUs (Intel Xeon).", "melt, quench and vibrations of the glass with PET-MAD, 6 runs (147 atoms): 3,031 to 4,917 s each on 4 vCPUs (AMD EPYC, Intel Xeon).", "r²SCAN relaxation of the glass in the DFT code, 6 runs (147 atoms): 111 to 225 s each on 16 vCPUs (AMD EPYC, Intel Xeon).", "levels of the glass in the DFT code, once with HSE06 and twice with dielectric-dependent PBE0, 6 runs (147 atoms): 266 to 1,274 s each on 16 vCPUs (Intel Xeon).", "melt and quench of the insulator on the channel with PET-MAD, 10 runs (302 atoms): 740 to 1,794 s each on 16 vCPUs (AMD EPYC, Intel Xeon).", "r²SCAN relaxation of the stack in the DFT code, 10 runs (398 atoms): 158 to 605 s each on 16 vCPUs (AMD EPYC, Intel Xeon)."]}